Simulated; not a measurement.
{"subject": "A step of wet etching: the Zn–O bond of Zn(OH)(H₂O)₂–OIn(OH)₂(H₂O), attacked in water by oxalic acid, with 3 further water molecules", "context": "The cluster is a free molecule that stands for one site of an oxide of In, Ga, Zn or Sn, such as IGZO or ITO, with no lattice to hold it. A metal starts with at most four neighbours here, fewer than it has in many solids, and so may react far more easily than its film. Its levels include its uptake of water, which is taken to be fast, so they aren't like for like with a nonmetal's. It can take up only the case's own few waters, which it shares with any second metal, so it may still have too few. The etchant is met in oxalic acid. Clusters and etchants are crossed systematically, so this needn't be a workable etch, and one step's rate isn't a film's etch rate.", "cluster_smiles": "[OH][In]([OH])(<-[OH2])[O:2][Zn:1]([OH])(<-[OH2])<-[OH2]", "etchant_smiles": "[OH:3]C(=O)C(O)=O", "numbered_atoms": "1 is the centre, 2 leaves it, and 3 or an atom like it attacks. Protons on N, O, S and halogens are free to move, so the names are of the starting forms.", "total_charge": 0, "method": {"search": "A learned potential (OrbMol-v2), with a correction for the solvent that we fitted to DFT, searched at random for the complexes, intermediates and saddles, with protons passing directly or by way of the other molecules. It kept only paths on which the named etchant breaks the named bond, though a water may bind the centre too, and which leave the cluster's other bonds whole. So an attack by another of the molecules, on another bond or on a capping group may be faster. It also left out structures with a further bridge to a metal, which can be much lower. Most of that search ran on a quicker network that we taught to copy the potential, which then refined the lowest. A second search tried more of the waters on each metal, and other ways of sharing them and their protons, at the minima and saddles of the likelier paths, and a third did so again at those that then seemed to decide the barrier. DFT converged those that seemed clearly lower, and ωB97M-V chose among them. B3LYP-D4 binds each of a metal's ligands about 10 kJ/mol more weakly than ωB97M-V. That, and its liking for H₃O⁺, were then allowed for in choosing those forms, the paths and the side wells. All structures are closed shells, so no path by way of radicals, or of the solid's own electrons and holes, was searched.", "structures_and_vibrations": "B3LYP-D4 in PySCF, in a C-PCM continuum of water with SMD's radii (but at least 2 Å for metals), then converged the lowest candidates, followed each saddle downhill to both its ends by relaxations in short steps, and gave the vibrations, by differences of its forces. Its basis is def2-SVP on H to F, and def2-TZVP on heavier atoms without the main groups' f functions, with diffuse functions on N, chalcogens and halogens. Every structure, vibration and energy here is from DFT or beyond. ", "energies": "Final energies are single points by PySCF, in the def2-TZVPD basis with density fitting, in SMD's continuum of water at 25 °C, with SMD18's radii for Br and I and at least 2 Å for each metal. Elements past Kr have def2's scalar-relativistic core potentials, and there is no other relativity, no spin–orbit coupling and no counterpoise correction. The second continuum is C-PCM, with 1.2 times the van der Waals radii (1.32 Å for H, and at least 2.4 Å for metals) and no surface tensions. The values in a vacuum are on the same structures. There most ions with two or more negative charges don't bind their last electrons, which only the basis holds in. CCSD(T) is a composite estimate of its basis limit in a vacuum, with ωB97M-V's solvation energy added: Hartree–Fock in quadruple zeta, MP2's correlation extrapolated from triple and quadruple zeta (both by PySCF), and Psi4's DLPNO-CCSD(T) less its local MP2 in triple zeta, with its normal cut-offs, but for a tight one on pairs and looser ones on triples. The bases are jun-cc-pV(n+d)Z for H, B to F and Al to Cl, cc-pwCVnZ for the d block, and aug-cc-pwCVnZ less its highest diffuse shell for the heavier p block, with core potentials from Cu on. The d block's outer cores and the heavier p block's d shells are correlated, and other cores are frozen. On 14 small reactions of ours, the local approximation was 0.014 eV (0.6% of their mean size) from canonical CCSD(T) on average, and at most 0.04 eV (3%), and bound every complex a little too weakly.", "charges_and_bond_orders": "Charges, Wiberg's bond orders (both in intrinsic atomic orbitals) and frontier levels are ωB97M-V's in SMD. Atoms are numbered by their lines in that point's own structure, and angles are in degrees.", "free_energies": "A free energy adds to each method's energy the zero-point and thermal terms of a rigid rotor and harmonic oscillator, with Grimme's free-rotor entropy for soft modes, at 1 mol/L. Each state is the lowest arrangement that was found for it, with no symmetry number or entropy of conformers, so values are for one bond. Changes of conformer and of hydrogen bonds, the moves of protons away from an intermediate's centre or within the reactants' and products' complexes, and a metal's uptake of water are all taken to be fast.", "barriers_and_rates": "The barrier is the largest rise in free energy along the path, from the separate reactants, their complex, or any intermediate that is reached before that rise's top. B3LYP-D4, with estimated thermal terms, judges which minima off the path are so reached. But where such a minimum seemed deep enough to raise the barrier, and its way in lay within about 30 kJ/mol of that top, ωB97M-V at 25 °C settles it for all methods. Every method's barrier is along the path that is lowest by ωB97M-V, which needn't be its own lowest. Rates are Eyring's, with no tunnelling or recrossing. The continuum is that of pure water at 25 °C at every temperature, which is a rough stand-in for a hot or concentrated bath, and its own entropy is counted in the energy. Bringing molecules together costs a gas's entropy here, so a barrier from the separate reactants probably grows too fast with temperature, by roughly 15 kJ/mol in 100 K, and these rates give no reliable activation energy."}, "known_errors": "These calculations missed their check against measurements, in every method. On 31 measured rates of molecules in water, ωB97M-V's barriers are 13 kJ/mol (17%) off on average, which is over a hundredfold in rate. It orders 49 of 53 clearly different pairs of molecules' rates rightly, but its differences are about as far off as the measured ones are large. Against 19 etch rates of Si, Ge and their compounds, each taken as one site's barrier, it's 27 kJ/mol (30%) off, and orders only 16 of 21 clear pairs rightly, so it doesn't predict selectivities. Its 22 activation energies are 30 kJ/mol (51%) too low on average. No molecule tested an oxidation, fluoride's attack on Si, or any bond of Si or Ge but Si–O, and nothing tested HfO₂, ZrO₂, a low-k film or any III–V compound but AlN. For metals, ωB97M-V's barriers are 15 kJ/mol (29%) too low on average for eight exchanges on dissolved Al and Ga. Against nine etch rates of metals' oxides they are 44 (54%) too low, and order only 8 of 14 clear pairs rightly. In our own tests, three new searches in place of the one, with an earlier and less thorough way of following them up, moved 102 barriers by 4 kJ/mol (6%) on average, 13 of them by over 10, and by at most 26. Converging and vibrating the structures again in a triple-zeta basis on every atom moved 21 smaller cases' barriers by 1.2 kJ/mol (1.4%) on average, and by at most 4. The forces leave out the grid's response. Adding it, on a finer grid, moved 34 structures' free energies by 0.3 kJ/mol on average (0.4% of a typical barrier), and by at most 3.", "separate_reactants": {"about": "The zero of every level is the cluster alone at 1 mol/L, and the etchant together with its waters at 1 mol/L, each in the continuum. The cluster's form has OH(In) and OH(In)(Zn) in place of the named form's O(In)(Zn) and OH₂(In), since none was found that is clearly lower by ωB97M-V. Its metal has taken up no more water there, so the other levels include any that it then binds.", "cluster": {"centre": "Zn2", "centre's_charge": 1.56, "centre's_neighbours": [{"atoms": "Zn2–O5", "group": "OH(In), which leaves", "length_ang": 1.995, "bond_order": 0.16, "charge": -1.03, "hydrogen_bonds_accepted": 0}, {"atoms": "Zn2–O1", "group": "OH", "length_ang": 1.892, "bond_order": 0.28, "charge": -1.2, "hydrogen_bonds_accepted": 0, "angle_from_the_leaving_atom": 127}, {"atoms": "Zn2–O3", "group": "OH₂", "length_ang": 2.065, "bond_order": 0.12, "charge": -0.85, "hydrogen_bonds_accepted": 0, "angle_from_the_leaving_atom": 99}, {"atoms": "Zn2–O4", "group": "OH₂", "length_ang": 2.064, "bond_order": 0.12, "charge": -0.85, "hydrogen_bonds_accepted": 0, "angle_from_the_leaving_atom": 97}], "highest_filled_eV": -10.295, "lowest_empty_eV": 0.027}, "etchant_with_its_waters": {"molecules": "C₂H₂O₄ + 3 H₂O", "highest_filled_eV": -10.812, "imaginary_modes_counted_as_real_per_cm": ["71i"]}}, "mechanism": "binding first: the metal takes a new group, beside its waters or in place of one, and the bond breaks afterwards", "lowest_path_found": [{"point": "the reactants' complex", "molecules": "InZnH₁₇O₁₀²⁺ + C₂O₄²⁻", "free_energy_at_25_C_kJ_per_mol": {"ωB97M-V": -83.1, "PBE0-D3(BJ)": -73.0, "r²SCAN-D4": -89.9, "LC-ωPBE-D3(BJ)": -74.8, "ωB97M-V in C-PCM": -81.3}, "energy_without_thermal_terms_by_ωB97M-V_kJ_per_mol": -152.5, "centre": "Zn6", "centre's_charge": 1.57, "centre's_neighbours": [{"atoms": "Zn6–O5", "group": "OH(In), which leaves", "length_ang": 1.971, "bond_order": 0.17, "charge": -1.02, "hydrogen_bonds_accepted": 0}, {"atoms": "Zn6–O7", "group": "OH₂", "length_ang": 2.132, "bond_order": 0.11, "charge": -0.84, "hydrogen_bonds_accepted": 0, "angle_from_the_leaving_atom": 92}, {"atoms": "Zn6–O8", "group": "OH₂", "length_ang": 2.069, "bond_order": 0.13, "charge": -0.84, "hydrogen_bonds_accepted": 0, "angle_from_the_leaving_atom": 114}, {"atoms": "Zn6–O9", "group": "OH₂", "length_ang": 2.081, "bond_order": 0.13, "charge": -0.86, "hydrogen_bonds_accepted": 0, "angle_from_the_leaving_atom": 95}, {"atoms": "Zn6–O17", "group": "OH₂", "length_ang": 2.093, "bond_order": 0.12, "charge": -0.8, "hydrogen_bonds_accepted": 0, "angle_from_the_leaving_atom": 127}]}, {"point": "saddle 1", "what": "Between the two ends of its descents, Zn6–O14 forms.", "unstable_mode_per_cm": "61i", "that_mode_mostly_changes": ["Zn6–O14"], "free_energy_at_25_C_kJ_per_mol": {"ωB97M-V": -82.3, "PBE0-D3(BJ)": -64.0, "r²SCAN-D4": -87.1, "LC-ωPBE-D3(BJ)": -68.2, "ωB97M-V in C-PCM": -79.7}, "energy_without_thermal_terms_by_ωB97M-V_kJ_per_mol": -153.9, "centre": "Zn6", "centre's_charge": 1.57, "centre's_neighbours": [{"atoms": "Zn6–O5", "group": "OH(In), which leaves", "length_ang": 1.998, "bond_order": 0.17, "charge": -1.01, "hydrogen_bonds_accepted": 0}, {"atoms": "Zn6–O3", "group": "OH₂", "length_ang": 2.148, "bond_order": 0.1, "charge": -0.8, "hydrogen_bonds_accepted": 0, "angle_from_the_leaving_atom": 104}, {"atoms": "Zn6–O7", "group": "OH₂", "length_ang": 2.146, "bond_order": 0.11, "charge": -0.8, "hydrogen_bonds_accepted": 0, "angle_from_the_leaving_atom": 160}, {"atoms": "Zn6–O9", "group": "OH₂", "length_ang": 2.096, "bond_order": 0.12, "charge": -0.84, "hydrogen_bonds_accepted": 0, "angle_from_the_leaving_atom": 93}, {"atoms": "Zn6–O14", "group": "O(C)", "length_ang": 2.456, "bond_order": 0.04, "charge": -0.68, "hydrogen_bonds_accepted": 1, "angle_from_the_leaving_atom": 88}, {"atoms": "Zn6–O16", "group": "OH₂", "length_ang": 2.115, "bond_order": 0.12, "charge": -0.84, "hydrogen_bonds_accepted": 0, "angle_from_the_leaving_atom": 95}]}, {"point": "intermediate 1", "what": "an intermediate with the bond whole, and a new group other than water on the metal", "molecules": "InZnC₂H₁₅O₁₃ + H₂O", "free_energy_at_25_C_kJ_per_mol": {"ωB97M-V": -98.0, "PBE0-D3(BJ)": -83.2, "r²SCAN-D4": -103.0, "LC-ωPBE-D3(BJ)": -85.1, "ωB97M-V in C-PCM": -97.1}, "energy_without_thermal_terms_by_ωB97M-V_kJ_per_mol": -179.1, "centre": "Zn6", "centre's_charge": 1.57, "centre's_neighbours": [{"atoms": "Zn6–O5", "group": "OH(In), which leaves", "length_ang": 1.984, "bond_order": 0.17, "charge": -1.01, "hydrogen_bonds_accepted": 0}, {"atoms": "Zn6–O7", "group": "OH₂", "length_ang": 2.123, "bond_order": 0.12, "charge": -0.84, "hydrogen_bonds_accepted": 0, "angle_from_the_leaving_atom": 92}, {"atoms": "Zn6–O8", "group": "OH₂", "length_ang": 2.096, "bond_order": 0.12, "charge": -0.8, "hydrogen_bonds_accepted": 0, "angle_from_the_leaving_atom": 125}, {"atoms": "Zn6–O9", "group": "OH₂", "length_ang": 2.064, "bond_order": 0.13, "charge": -0.84, "hydrogen_bonds_accepted": 0, "angle_from_the_leaving_atom": 114}, {"atoms": "Zn6–O14", "group": "O(C)", "length_ang": 2.083, "bond_order": 0.13, "charge": -0.78, "hydrogen_bonds_accepted": 0, "angle_from_the_leaving_atom": 99}]}, {"point": "saddle 2", "what": "Between the two ends of its descents, Zn6–O12 forms.", "unstable_mode_per_cm": "61i", "that_mode_mostly_changes": ["Zn6–O12"], "free_energy_at_25_C_kJ_per_mol": {"ωB97M-V": -90.5, "PBE0-D3(BJ)": -73.7, "r²SCAN-D4": -94.7, "LC-ωPBE-D3(BJ)": -78.0, "ωB97M-V in C-PCM": -95.9}, "energy_without_thermal_terms_by_ωB97M-V_kJ_per_mol": -167.0, "centre": "Zn6", "centre's_charge": 1.57, "centre's_neighbours": [{"atoms": "Zn6–O5", "group": "OH(In), which leaves", "length_ang": 2.005, "bond_order": 0.16, "charge": -1.01, "hydrogen_bonds_accepted": 0}, {"atoms": "Zn6–O7", "group": "OH₂", "length_ang": 2.103, "bond_order": 0.11, "charge": -0.81, "hydrogen_bonds_accepted": 0, "angle_from_the_leaving_atom": 110}, {"atoms": "Zn6–O12", "group": "O(C)", "length_ang": 2.665, "bond_order": 0, "charge": -0.67, "hydrogen_bonds_accepted": 2, "angle_from_the_leaving_atom": 85}, {"atoms": "Zn6–O14", "group": "O(C)", "length_ang": 2.073, "bond_order": 0.14, "charge": -0.77, "hydrogen_bonds_accepted": 0, "angle_from_the_leaving_atom": 95}, {"atoms": "Zn6–O16", "group": "OH₂", "length_ang": 2.08, "bond_order": 0.13, "charge": -0.85, "hydrogen_bonds_accepted": 0, "angle_from_the_leaving_atom": 91}, {"atoms": "Zn6–O18", "group": "OH₂", "length_ang": 2.174, "bond_order": 0.1, "charge": -0.81, "hydrogen_bonds_accepted": 0, "angle_from_the_leaving_atom": 149}]}, {"point": "intermediate 2", "what": "an intermediate with the bond whole, and a new group other than water on the metal", "molecules": "InZnC₂H₁₃O₁₂ + 2 H₂O", "free_energy_at_25_C_kJ_per_mol": {"ωB97M-V": -112.9, "PBE0-D3(BJ)": -101.3, "r²SCAN-D4": -119.0, "LC-ωPBE-D3(BJ)": -104.6, "ωB97M-V in C-PCM": -109.1}, "energy_without_thermal_terms_by_ωB97M-V_kJ_per_mol": -198.4, "centre": "Zn6", "centre's_charge": 1.57, "centre's_neighbours": [{"atoms": "Zn6–O5", "group": "OH(In), which leaves", "length_ang": 2.005, "bond_order": 0.15, "charge": -0.97, "hydrogen_bonds_accepted": 1}, {"atoms": "Zn6–O7", "group": "OH₂", "length_ang": 2.122, "bond_order": 0.12, "charge": -0.82, "hydrogen_bonds_accepted": 0, "angle_from_the_leaving_atom": 94}, {"atoms": "Zn6–O8", "group": "OH₂", "length_ang": 2.056, "bond_order": 0.14, "charge": -0.85, "hydrogen_bonds_accepted": 0, "angle_from_the_leaving_atom": 109}, {"atoms": "Zn6–O12", "group": "O(C)", "length_ang": 2.12, "bond_order": 0.1, "charge": -0.72, "hydrogen_bonds_accepted": 1, "angle_from_the_leaving_atom": 90}, {"atoms": "Zn6–O14", "group": "O(C)", "length_ang": 2.014, "bond_order": 0.16, "charge": -0.78, "hydrogen_bonds_accepted": 0, "angle_from_the_leaving_atom": 120}]}, {"point": "saddle 3", "what": "Between the two ends of its descents, Zn6–O5 breaks.", "unstable_mode_per_cm": "86i", "that_mode_mostly_changes": ["O5–Zn6"], "free_energy_at_25_C_kJ_per_mol": {"ωB97M-V": -81.3, "PBE0-D3(BJ)": -67.9, "r²SCAN-D4": -88.6, "LC-ωPBE-D3(BJ)": -72.3, "ωB97M-V in C-PCM": -84.8}, "energy_without_thermal_terms_by_ωB97M-V_kJ_per_mol": -149.8, "centre": "Zn6", "centre's_charge": 1.56, "centre's_neighbours": [{"atoms": "Zn6–O5", "group": "OH(In), which leaves", "length_ang": 2.725, "bond_order": 0, "charge": -0.93, "hydrogen_bonds_accepted": 1}, {"atoms": "Zn6–O7", "group": "OH", "length_ang": 1.97, "bond_order": 0.2, "charge": -0.98, "hydrogen_bonds_accepted": 2, "angle_from_the_leaving_atom": 81}, {"atoms": "Zn6–O8", "group": "OH₂", "length_ang": 2.126, "bond_order": 0.12, "charge": -0.84, "hydrogen_bonds_accepted": 0, "angle_from_the_leaving_atom": 62}, {"atoms": "Zn6–O12", "group": "O(C)", "length_ang": 2.119, "bond_order": 0.1, "charge": -0.71, "hydrogen_bonds_accepted": 1, "angle_from_the_leaving_atom": 87}, {"atoms": "Zn6–O14", "group": "O(C)", "length_ang": 2.052, "bond_order": 0.13, "charge": -0.78, "hydrogen_bonds_accepted": 0, "angle_from_the_leaving_atom": 162}, {"atoms": "Zn6–O17", "group": "OH₂", "length_ang": 2.174, "bond_order": 0.1, "charge": -0.8, "hydrogen_bonds_accepted": 0, "angle_from_the_leaving_atom": 95}]}, {"point": "the products' complex", "molecules": "ZnC₂H₈O₈ + InH₉O₆", "free_energy_at_25_C_kJ_per_mol": {"ωB97M-V": -97.3, "PBE0-D3(BJ)": -76.2, "r²SCAN-D4": -98.8, "LC-ωPBE-D3(BJ)": -84.4, "ωB97M-V in C-PCM": -95.0}, "energy_without_thermal_terms_by_ωB97M-V_kJ_per_mol": -152.9, "centre": "Zn6", "centre's_charge": 1.56, "centre's_neighbours": [{"atoms": "Zn6–O5", "group": "OH(In), which leaves", "length_ang": 3.86, "bond_order": 0, "charge": -0.94, "hydrogen_bonds_accepted": 1}, {"atoms": "Zn6–O3", "group": "OH₂", "length_ang": 2.16, "bond_order": 0.1, "charge": -0.8, "hydrogen_bonds_accepted": 0}, {"atoms": "Zn6–O7", "group": "OH₂", "length_ang": 2.089, "bond_order": 0.13, "charge": -0.85, "hydrogen_bonds_accepted": 0}, {"atoms": "Zn6–O9", "group": "OH₂", "length_ang": 2.205, "bond_order": 0.09, "charge": -0.8, "hydrogen_bonds_accepted": 0}, {"atoms": "Zn6–O12", "group": "O(C)", "length_ang": 2.104, "bond_order": 0.11, "charge": -0.71, "hydrogen_bonds_accepted": 1}, {"atoms": "Zn6–O14", "group": "O(C)", "length_ang": 2.091, "bond_order": 0.12, "charge": -0.77, "hydrogen_bonds_accepted": 0}, {"atoms": "Zn6–O17", "group": "OH₂", "length_ang": 2.104, "bond_order": 0.12, "charge": -0.85, "hydrogen_bonds_accepted": 0}], "imaginary_modes_counted_as_real_per_cm": ["13i"]}], "barrier": {"at_25_C_kJ_per_mol": {"ωB97M-V": 31.6, "PBE0-D3(BJ)": 33.4, "r²SCAN-D4": 30.4, "LC-ωPBE-D3(BJ)": 32.3, "ωB97M-V in C-PCM": 24.3}, "range_over_the_methods_kJ_per_mol": 9.1, "that_range_as_percent_of_ωB97M-V's_barrier": 29, "by_ωB97M-V_it_runs": "from intermediate 2 to saddle 3", "its_parts_by_ωB97M-V_kJ_per_mol": {"energy_in_a_vacuum": 30.5, "the_continuum": 18.2, "zero_point_energy": -12.0, "thermal_enthalpy": 3.1, "minus_T_times_entropy": -8.1}, "the_same_rise_by_the_structures'_B3LYP-D4_kJ_per_mol": 35.3}, "rates": [{"celsius": 25, "barrier_by_ωB97M-V_kJ_per_mol": 31.6, "log10_of_the_rate_per_second_with_1_mol_per_L_of_etchant": {"ωB97M-V": 7.2, "PBE0-D3(BJ)": 6.9, "r²SCAN-D4": 7.5, "LC-ωPBE-D3(BJ)": 7.1, "ωB97M-V in C-PCM": 8.5}}, {"celsius": 80, "barrier_by_ωB97M-V_kJ_per_mol": 30.7, "log10_of_the_rate_per_second_with_1_mol_per_L_of_etchant": {"ωB97M-V": 8.3, "PBE0-D3(BJ)": 8.1, "r²SCAN-D4": 8.5, "LC-ωPBE-D3(BJ)": 8.2, "ωB97M-V in C-PCM": 9.4}}], "net_reaction": {"about": "That bond's reaction with the neutral reagent, between separate molecules in the continuum with no explicit water, each at 1 mol/L but for water, which is pure. The form of [OH][Zn](<-[OH2])(<-[OH2])[O][In]([OH])([OH])<-[OH2] that is used has OH(In) and OH(In)(Zn) in place of the named form's O(In)(Zn) and OH₂(In), since none was found that is clearly lower by ωB97M-V. The form of O=C(O)C(=O)[O][Zn]([OH])(<-[OH2])<-[OH2] that is used has O(C) and OH₂(Zn) in place of the named form's OH(C) and OH(Zn), since none was found that is clearly lower by ωB97M-V. Against eight measured equilibria, ωB97M-V's net reactions are 28 kJ/mol (109%) too favourable for the four in which HF replaces a borate's OH, and 6 (47%) off on average for the rest.", "smiles": "O=C(O)C(=O)O + [OH][Zn](<-[OH2])(<-[OH2])[O][In]([OH])([OH])<-[OH2] >> O=C(O)C(=O)[O][Zn]([OH])(<-[OH2])<-[OH2] + [OH][In]([OH])([OH])<-[OH2]", "free_energy_at_25_C_kJ_per_mol": {"ωB97M-V": -12.9, "PBE0-D3(BJ)": -12.7, "r²SCAN-D4": -7.5, "LC-ωPBE-D3(BJ)": -13.8, "CCSD(T)": -10.7, "ωB97M-V in C-PCM": 21.5}, "energy_without_thermal_terms_by_ωB97M-V_kJ_per_mol": 3.9}, "other_saddles_or_held_points": {"about": "These are the structures' own B3LYP-D4 energies, with no thermal terms, above the reactants' complex. None is on the paths above.", "list": [{"between": ["the products' complex", "an intermediate with the bond whole, and a new group other than water on the metal"], "is_a_saddle": true, "energy_kJ_per_mol": -4.9, "changing_bonds_ang": ["O–Zn 3.19"]}, {"between": ["intermediate 2", "an intermediate with the bond whole, and a new group other than water on the metal"], "is_a_saddle": true, "energy_kJ_per_mol": 10.5, "changing_bonds_ang": ["O–H 1.22", "O–H 1.20"]}, {"between": ["an intermediate with the bond whole, and a new group other than water on the metal", "an intermediate with the bond whole, and a new group other than water on the metal"], "is_a_saddle": true, "energy_kJ_per_mol": 25.4, "changing_bonds_ang": ["O–H 1.58", "O–H 1.19", "O–H 1.23", "O–H 1.02"]}, {"between": ["intermediate 1", "an intermediate with the bond whole, and a new group other than water on the metal"], "is_a_saddle": true, "energy_kJ_per_mol": 62.0, "changing_bonds_ang": ["Zn–O 3.14"]}]}, "starts_in_the_search": 7142, "series": ["Zn(OH)(H₂O)₂ bound to a metal through O, in which what changes is the group that leaves", "Zn(OH)(H₂O)₂–OIn(OH)₂(H₂O) with each etchant"], "structures_ang": {"the separate cluster": ["O -0.963 1.696 3.061", "Zn -0.475 0.694 1.532", "O 1.407 -0.132 1.733", "O -1.546 -1.022 1.121", "O -0.326 1.356 -0.344", "In 0.447 -0.054 -1.745", "O 0.834 0.687 -3.608", "O 2.078 -0.802 -0.687", "O -1.106 -1.399 -1.400", "H -1.782 2.187 2.902", "H 1.758 -0.433 0.825", "H 1.451 -0.904 2.319", "H 0.118 2.216 -0.406", "H -2.498 -0.946 1.291", "H -0.008 0.839 -4.066", "H 2.913 -0.426 -1.006", "H -1.442 -1.255 0.132", "H -0.860 -2.301 -1.656"], "the reactants' complex": ["O 1.571 3.344 1.353", "In 1.035 1.646 0.262", "O 1.370 2.866 -1.711", "O 2.904 0.634 0.186", "O 0.116 0.206 -1.024", "Zn 0.392 -1.743 -1.110", "O -1.641 -2.099 -1.642", "O 0.005 -2.740 0.661", "O 2.447 -1.656 -0.791", "O -4.332 0.293 2.732", "C -3.356 0.609 2.018", "O -2.871 1.771 1.886", "C -2.670 -0.522 1.230", "O -1.658 -1.056 1.783", "O -3.152 -0.839 0.117", "O -1.053 2.568 0.207", "O 0.831 -2.865 -2.822", "O 0.500 0.460 2.126", "H 2.517 3.298 1.556", "H 2.117 3.485 -1.652", "H -2.241 -1.683 -0.953", "H 3.538 1.128 -0.356", "H -1.870 -3.041 -1.659", "H 0.768 -2.764 1.259", "H -0.688 -2.169 1.119", "H -0.812 0.439 -1.173", "H 2.782 -2.330 -0.180", "H 0.392 1.037 2.899", "H 2.692 -0.735 -0.382", "H -1.022 3.523 0.375", "H -1.733 2.197 0.860", "H 0.195 -2.797 -3.553", "H -0.340 -0.074 2.063", "H 1.562 2.303 -2.479", "H 1.705 -2.694 -3.209"], "saddle 1": ["O 0.274 3.109 2.954", "In -0.253 1.864 1.369", "O -1.420 0.111 -3.182", "O -0.039 3.105 -0.346", "O -1.092 0.394 0.056", "Zn -0.163 -0.409 -1.520", "O 1.309 -1.458 -2.675", "O 1.868 1.030 1.125", "O 0.974 1.314 -1.885", "O 2.146 -4.412 0.845", "C 1.242 -3.706 0.351", "O 0.399 -4.068 -0.523", "C 1.127 -2.251 0.852", "O 1.490 -1.338 0.041", "O 0.682 -2.066 2.007", "O -1.220 -2.239 -1.434", "O -2.489 2.406 1.779", "O -0.376 0.181 2.914", "H 0.220 4.031 2.664", "H -1.669 1.050 -3.213", "H 0.962 -2.255 -3.107", "H 0.545 3.853 -0.152", "H 1.824 -1.782 -1.910", "H 1.775 0.116 0.715", "H 2.375 1.553 0.483", "H -1.546 -0.296 0.562", "H 0.608 2.105 -1.347", "H 0.076 -0.648 2.571", "H 0.973 1.579 -2.817", "H -1.993 -2.199 -0.850", "H -0.633 -2.978 -1.069", "H -3.110 1.718 1.488", "H 0.078 0.414 3.740", "H -2.258 -0.378 -3.207", "H -2.684 2.551 2.720"], "intermediate 1": ["O 0.708 3.511 1.534", "In 0.196 1.809 0.449", "O -0.563 3.265 -1.227", "O 2.025 1.341 -0.557", "O -0.819 0.356 -0.750", "Zn -0.155 -1.447 -1.242", "O 1.588 -0.647 -2.152", "O -0.479 -2.393 -3.085", "O 0.994 -2.360 0.210", "O -0.927 -1.700 2.035", "C -2.050 -1.502 1.486", "O -2.821 -0.537 1.710", "C -2.494 -2.529 0.423", "O -1.816 -2.559 -0.659", "O -3.473 -3.253 0.673", "O 2.936 -0.615 0.941", "O -1.825 1.940 1.549", "O 0.709 0.401 2.152", "H 1.530 3.880 1.178", "H -1.232 2.857 -1.802", "H 1.433 -0.358 -3.064", "H 2.524 2.126 -0.823", "H 1.815 0.191 -1.627", "H -1.392 -2.693 -3.220", "H -0.238 -1.896 -3.884", "H -1.771 0.360 -0.578", "H 0.399 -2.314 0.997", "H 0.060 -0.354 2.203", "H 1.790 -1.820 0.451", "H 3.883 -0.686 1.127", "H 2.797 0.175 0.339", "H -1.738 2.364 2.418", "H 1.579 -0.017 1.951", "H -0.976 4.074 -0.880", "H -2.196 1.029 1.720"], "saddle 2": ["O -1.286 -1.424 0.584", "In -0.813 -0.416 -1.411", "O 0.502 -1.976 -1.996", "O -1.995 1.380 -0.624", "O 0.909 0.599 -0.653", "Zn 2.135 -0.062 0.789", "O 4.137 0.260 0.231", "O -4.457 0.397 -1.172", "O -0.512 0.846 -3.335", "O -1.246 1.895 1.975", "C -0.180 1.305 2.247", "O -0.030 0.047 2.341", "C 1.105 2.161 2.434", "O 2.152 1.716 1.855", "O 1.039 3.206 3.101", "O 2.136 -1.972 -0.033", "O -2.605 -1.091 -2.290", "O 2.395 -1.093 2.686", "H -1.316 0.893 -3.880", "H 0.018 -2.804 -2.137", "H 4.406 -0.186 -0.589", "H -1.811 1.546 0.332", "H 4.381 1.192 0.114", "H -4.875 -0.059 -0.426", "H -2.961 1.161 -0.695", "H 1.481 -2.063 -0.821", "H -0.262 1.769 -3.162", "H 1.517 -0.789 3.006", "H -0.893 -0.882 1.334", "H -2.655 -2.058 -2.240", "H 1.902 -2.661 0.606", "H -3.862 -0.288 -1.608", "H 0.745 1.549 -0.564", "H -2.243 -1.451 0.747", "H 3.044 -0.649 3.254"], "intermediate 2": ["O -1.720 -1.399 0.974", "In -1.564 -0.200 -0.957", "O -0.207 -1.565 -1.898", "O -3.397 -0.855 -1.679", "O 0.105 0.800 -0.011", "Zn 1.692 -0.248 0.624", "O 2.979 0.498 -0.890", "O 1.711 -2.083 -0.302", "O -1.182 1.268 -2.720", "O 0.350 -0.683 4.454", "C 0.944 -0.555 3.378", "O 0.561 -1.011 2.247", "C 2.304 0.236 3.335", "O 2.798 0.423 2.168", "O 2.806 0.622 4.395", "O -1.133 2.036 2.043", "O 1.355 0.242 -3.047", "O -2.808 1.472 0.016", "H -1.260 2.205 -2.477", "H -0.660 -2.261 -2.396", "H 2.476 0.463 -1.749", "H -3.255 -1.612 -2.266", "H 3.226 1.427 -0.764", "H 0.932 -2.016 -0.966", "H 1.481 -2.797 0.313", "H -0.537 1.564 1.404", "H -0.240 1.130 -2.987", "H -3.709 1.188 0.241", "H -0.937 -1.270 1.581", "H 1.725 0.009 -3.911", "H -1.199 1.448 2.811", "H 0.837 -0.557 -2.734", "H 0.406 1.515 -0.593", "H -2.509 -1.176 1.494", "H -2.373 1.742 0.870"], "saddle 3": ["O -1.750 1.316 1.416", "In -1.892 0.700 -0.768", "O -1.630 -1.445 -0.156", "O -3.958 0.625 -0.773", "O 0.136 1.183 -0.844", "Zn 1.692 -0.410 0.727", "O 0.850 -1.814 -0.370", "O 2.002 1.692 0.805", "O -1.677 -0.019 -2.921", "O -0.054 -0.490 4.442", "C 0.611 -0.561 3.402", "O 0.229 -0.179 2.243", "C 2.062 -1.166 3.452", "O 2.701 -1.164 2.346", "O 2.489 -1.596 4.531", "O -2.266 2.921 -1.352", "O 3.419 -0.352 -0.593", "O 0.580 -1.392 -2.962", "H -0.829 -0.558 -3.002", "H -1.900 -1.585 0.765", "H -0.612 -1.672 -0.200", "H -4.240 -0.289 -0.620", "H 1.161 -2.698 -0.129", "H 1.682 2.051 1.647", "H 1.238 1.790 0.154", "H -1.510 3.325 -1.812", "H -2.401 -0.602 -3.199", "H 0.759 -1.563 -1.987", "H -2.575 1.158 1.902", "H 3.730 -1.233 -0.859", "H -3.031 3.058 -1.935", "H 4.198 0.092 -0.220", "H 0.509 0.981 -1.714", "H -1.047 0.750 1.859", "H 1.324 -0.856 -3.274"], "the products' complex": ["O -2.192 -0.096 0.348", "In -1.563 0.106 -1.840", "O 3.684 -1.124 1.365", "O -0.271 -1.536 -1.645", "O -0.025 1.534 -1.516", "Zn 1.699 -0.274 1.427", "O 0.790 -1.983 0.639", "O -1.120 -0.036 -4.148", "O 1.600 -1.249 3.402", "O -0.966 2.708 2.317", "C -0.032 1.910 2.188", "O -0.131 0.715 1.737", "C 1.424 2.341 2.597", "O 2.334 1.481 2.369", "O 1.588 3.461 3.104", "O -3.203 -1.554 -2.308", "O 2.076 0.492 -0.496", "O -3.186 1.332 -2.300", "H 1.307 -2.174 3.373", "H 4.070 -1.250 2.247", "H 4.323 -0.572 0.885", "H -0.662 -2.340 -2.015", "H 0.099 -2.328 1.223", "H -1.361 0.776 -4.625", "H -0.181 -0.183 -4.350", "H -4.098 -1.177 -2.306", "H 0.965 -0.804 3.986", "H -2.894 2.255 -2.264", "H -1.452 0.242 0.941", "H 1.232 0.918 -0.906", "H 0.337 -1.818 -0.269", "H 2.347 -0.198 -1.120", "H -0.343 2.241 -0.935", "H -2.967 0.452 0.548", "H -3.227 -2.270 -1.652"]}, "run_times": ["search by a learned potential (OrbMol-v2) plus a model of solvation (35 atoms): 760 s on 32 vCPUs (Intel Xeon).", "convergence of saddles, with the descents to their ends, by B3LYP-D4 in C-PCM water, in PySCF, 15 runs (35 atoms): 619 to 4,912 s each on 16 vCPUs (AMD EPYC, Intel Xeon).", "relaxation of the lowest candidates by B3LYP-D4 in C-PCM water, in PySCF, 17 runs (35 atoms): 199 to 2,231 s each on 16 vCPUs (AMD EPYC, Intel Xeon).", "search by a learned potential (OrbMol-v2) plus a model of solvation, 10 runs (16 to 35 atoms): 75 to 2,078 s each on 16 vCPUs (AMD EPYC, Intel Xeon).", "vibrations by B3LYP-D4 in C-PCM water, in PySCF, 18 runs (35 atoms): 873 to 2,812 s each on 32 vCPUs (AMD EPYC, Intel Xeon).", "def2-TZVPD single points in PySCF, in four functionals in SMD water, and in ωB97M-V also in C-PCM and a vacuum, 21 runs (35 atoms): 859 to 1,329 s each on 16 vCPUs (AMD EPYC, Intel Xeon).", "relaxation of the lowest candidates by B3LYP-D4 in C-PCM water, in PySCF, 3 runs (16 to 18 atoms): 362 to 431 s each on 8 vCPUs (AMD EPYC).", "vibrations by B3LYP-D4 in C-PCM water, in PySCF, 5 runs (16 to 18 atoms): 163 to 409 s each on 16 vCPUs (AMD EPYC, Intel Xeon).", "relaxation of the lowest candidates by B3LYP-D4 in C-PCM water, in PySCF, 5 runs (8 to 17 atoms): 131 to 302 s each on 4 vCPUs (AMD EPYC, Intel Xeon).", "def2-TZVPD single points in PySCF, in four functionals in SMD water, and in ωB97M-V also in C-PCM and a vacuum, 7 runs (8 to 18 atoms): 79 to 536 s each on 4 vCPUs (AMD EPYC, Intel Xeon).", "search by a learned potential (OrbMol-v2) plus a model of solvation, 2 runs (8 to 10 atoms): 61 to 211 s each on 4 vCPUs (AMD EPYC).", "vibrations by B3LYP-D4 in C-PCM water, in PySCF, 2 runs (8 to 10 atoms): 72 to 196 s each on 4 vCPUs (AMD EPYC)."]}